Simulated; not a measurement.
{"formula": "Ba2ZnBi2", "space_group": "Ibam", "property": "point defect", "of": {"defect": "Bi vacancy"}, "method": {"name": "HSE06 supercell at one k-point, with the atoms held where r²SCAN+rVV10 left them after a search in PBEsol, and corrected for its size", "program": "VASP 6.6.1, with our DFT code for the band gap and the permittivities, and pydefect 0.10.1 for the correction", "known_error": "Seven anion vacancies' levels were 0.5 eV from measured ones on average."}, "notes": ["Charges from +3 to +1 were calculated, in a supercell of 50 atoms whose images lie 13.4 Å apart. There, at one mean-value k-point, away from Γ, VASP relaxed seven defect structures with PBEsol, and then, with r²SCAN+rVV10, the best at each charge that the defect held. A relaxation stops, often at its first step in the second functional, once it is predicted to gain under 4 meV more in the first or 8 meV in the second, and that gain is counted. One that runs out of steps may have up to 50 meV left. The size correction (after Kumagai and Oba) uses a static permittivity of 17 to 26 by axis.", "A shallow level's depth isn't the hybrid's own, since the model takes its mass and permittivity from the study in r²SCAN.", "The remaining notes are on the crystal's structure and ground state.", "Without spin–orbit coupling, the gap in r²SCAN+rVV10 of a compound of Pb, Bi or Po can be far wider than the real one, as it is in PbTe and Bi₂Te₃.", "With spin–orbit coupling a gap in r²SCAN+rVV10 is usually too narrow, so it needn't be nearer the real one than the gap without."], "caution": "Some of these results are doubtful; see the notes after them.", "values": {"host_band_gap_eV": 0.55, "stable_charges": [1, 0], "further_charges_may_be_stable": true, "transition_levels": [{"charges": "+1/0", "above_valence_band_eV": 0.53, "below_conduction_band_eV": 0.02, "kind": "shallow donor"}]}, "structure": {"cell": {"a": 7.299, "b": 14.372, "c": 7.096}, "sites": [["Ba", "8j", 0.207, 0.3647, 0], ["Zn", "4a", 0, 0, 0.25], ["Bi", "8j", 0.2088, 0.1129, 0]], "relaxed_in": "r²SCAN+rVV10", "starting_structure": "a measured one from the Crystallography Open Database"}, "ground_state": {"method": "r²SCAN+rVV10", "program": "our DFT code", "energy_above_hull_meV_per_atom": 0, "magnetic_order": "none"}, "notes_on_the_results": {"notes": ["VASP then ran HSE06 on two of the defect's structures and on the perfect cell, with the atoms held. Those are the states that were stable in r²SCAN or might become so, and the hybrid hasn't tested any other charge. The valence-band top is the perfect cell's highest level, moved by r²SCAN's step from its k-point to the true top, and the gap of 0.6 eV is HSE06's by our DFT code. Spin–orbit coupling is left out, and may narrow that gap by up to about 1 eV.", "As the Fermi level rises through the gap, the defect's charge goes from +1 to 0. (+1/0) is shallow: no supercell had that charge, and a hydrogen-like model with a calculated band mass of 0.61 free-electron masses binds it by roughly 0.02 eV. No negative state was found to be stable in the gap.", "Counting from the valence-band top, the study from r²SCAN+rVV10's energies, in the same gap, has (+1/0) shallow, about 0.02 eV from the conduction-band bottom by a hydrogen-like model.", "At a charge of +1, its 2 nearest Zn (at first 2.85 Å away) move about 0.4 Å inwards.", "No run was made at a charge of 0, so a deeper state there isn't ruled out. No run was made at a negative charge, since the search stops where PBEsol shows no level of the defect's own for more electrons, so such a state isn't ruled out.", "The remaining notes are on the crystal's structure and ground state.", "Spin–orbit coupling takes the ground state's density of states at the Fermi level from 0.00 to 0.07 per eV per atom."]}, "run_times": {"this_property": ["Our DFT code, r²SCAN single point, 2 runs (10 atoms): 9 s (32 k-points) and 12 s (120 k-points) on 4 vCPUs (AMD EPYC).", "Our DFT code, r²SCAN single point with band energies (10 atoms, 72 k-points, bands at 80 k-points): 10 s on 16 vCPUs (AMD EPYC).", "Our DFT code, r²SCAN single point with band energies (10 atoms, 72 k-points, bands at 22 k-points): 17 s on 4 vCPUs (AMD EPYC).", "Our DFT code, HSE06 single point with band energies (10 atoms, 48 k-points, bands at 2 k-points): 96 s on 16 vCPUs (Intel Xeon).", "Our DFT code, r²SCAN single point with band energies (10 atoms, 48 k-points, bands at 4 k-points): 13 s on 4 vCPUs (Intel Xeon Platinum 8488C).", "Our DFT code, r²SCAN DFPT Γ-point phonons, permittivity and Born charges with their ground state (10 atoms, 120 k-points, 7×7×7 k-mesh for the density and further k-points of its own for the field's response): 11 s on one H100 GPU.", "pydefect, finite-size charge corrections, 12 runs: 2 to 5 s each on 4 vCPUs, summing to 33 s.", "Its runs, timed or not, include those on the perfect crystal, and the semilocal search for the defect's structures."]}}